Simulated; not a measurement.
{"formula": "La2Rh4CuSb3", "space_group": "P-4m2", "property": "electric field gradients and quadrupole couplings", "method": {"name": "r²SCAN", "program": "dft", "known_error": "In our tests on 74 crystals, 83 quadrupole couplings of various elements lay typically 10% from the measured ones, and within 25% four times in five, though small ones can be far off."}, "notes": ["The gradients are for atoms at rest. Vzz is the tensor's principal value of largest size. A coupling is the size of eQVzz/h, for the isotope's tabulated quadrupole moment Q (Stone, IAEA, INDC(NDS)-0833, 2021). A site's number counts its element's sites in the structure's order.", "Spin–orbit coupling is left out, which can move the gradients at and beside Sb. In our tests it moved some heavy elements' by next to nothing, and Bi's in Bi₂Se₃ by over half."], "caution": "Some of these results are doubtful; see the notes after them.", "structure": {"cell": {"a": 4.389, "c": 10.738}, "sites": [["La", "2g", 0, 0.5, 0.2629], ["Rh", "1a", 0, 0, 0], ["Rh", "1b", 0.5, 0.5, 0], ["Rh", "2g", 0, 0.5, 0.6263], ["Cu", "1c", 0.5, 0.5, 0.5], ["Sb", "1d", 0, 0, 0.5], ["Sb", "2g", 0, 0.5, 0.8643]], "relaxed_in": "r²SCAN", "starting_structure": "a calculated one from the Alexandria database"}, "values": {"sites": {"La": {"Vzz_1e21_V_per_m2": 2.48, "asymmetry": 0.85, "isotope": "139La", "quadrupole_coupling_size_MHz": 12.4, "highest_NQR_line_MHz": 2.44}, "Rh1": {"Vzz_1e21_V_per_m2": -3.47, "asymmetry": 0.0}, "Rh2": {"Vzz_1e21_V_per_m2": -2.22, "asymmetry": 0.0}, "Rh3": {"Vzz_1e21_V_per_m2": 7.16, "asymmetry": 0.74}, "Cu": {"Vzz_1e21_V_per_m2": 1.19, "asymmetry": 0.0, "Vzz_axis": "along c", "isotope": "63Cu", "quadrupole_coupling_size_MHz": 6.31, "highest_NQR_line_MHz": 3.16}, "Sb1": {"Vzz_1e21_V_per_m2": -2.81, "asymmetry": 0.0, "isotope": "121Sb", "quadrupole_coupling_size_MHz": 36.9, "highest_NQR_line_MHz": 11.1}, "Sb2": {"Vzz_1e21_V_per_m2": -6.85, "asymmetry": 0.36, "isotope": "121Sb", "quadrupole_coupling_size_MHz": 89.9, "highest_NQR_line_MHz": 26.3}}}, "ground_state": {"method": "r²SCAN", "program": "dft", "energy_above_hull_meV_per_atom": 0, "magnetic_order": "none"}, "notes_on_the_results": {"notes": ["By Löwdin's projections, Cu's d orbitals hold 9.74 electrons, and dxy + dx²−y² − (dxz + dyz)/2 − dz² is −0.01, with z along the axis of Vzz. These counts move charge from anions to cations, so they compare only between sites with like neighbours, and to about 0.03 electron. A positive imbalance makes Vzz more positive, but uneven p orbitals, which aren't counted, often outweigh it.", "At La, Rh1, Rh2, Rh3, Sb1 and Sb2, a coarser mesh of k-points may change the gradient by up to a quarter, or by 0.04 × 10²¹ V/m² where it is small.", "Where the asymmetry is near 1, Vzz's sign and axis say little."]}, "run_times": {"this_property": ["r²SCAN single point with electric field gradients, 2 runs (10 atoms): 26 s (968 k-points) and 42 s (1,960 k-points) on 16 vCPUs (AMD EPYC).", "r²SCAN single point (10 atoms, 432 k-points): 63 s on 4 vCPUs (AMD EPYC).", "Together these used 22 vCPU-minutes."]}}